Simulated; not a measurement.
{"formula": "Ba2Pt5Si", "space_group": "I4mm", "property": "optical response and colour of a metal", "method": {"name": "r²SCAN", "program": "dft", "known_error": "In our tests on 21 metals, its reflectance near 633 nm missed the measured one by 4 percentage points in the median, but by 19 to 28 in copper, TiN and AuAl₂, and in an earlier test by 38 in VN."}, "notes": ["The spectrum is that of independent particles, without local fields or spin–orbit coupling. The free electrons' damping isn't calculated, but taken as 0.1 eV. The transitions between bands are smeared by 0.1 eV, and their lifetimes, which would smooth peaks and dips, are left out.", "A reflectance is a flat surface's at normal incidence, and the colour is that of its mirror reflection in daylight. They and ε are means over polarisations. The film is free-standing and has that mean ε, and the sunlight is AM1.5G. The sphere is far smaller than the wavelength, and a value for a range is a mean over photon energy.", "The lowest plasmon is taken as the first energy at which ε₁ rises through zero with an ε₂ under 2, or under 5 if that zero is sharp. The strongest peak of energy loss can lie far higher. Over 8 eV ε₁ often grazes zero, so the plasmon can be many eV wide, and another zero could have counted. Its energy hasn't been tested against measurement."], "structure": {"cell": {"a": 5.848, "c": 10.649}, "sites": [["Ba", "4b", 0, 0.5, 0], ["Pt", "2a", 0, 0, 0.0639], ["Pt", "8c", 0.2361, 0.2361, 0.2525], ["Si", "2a", 0, 0, 0.8375]], "relaxed_in": "r²SCAN", "starting_structure": "a calculated one from the Alexandria database"}, "values": {"unscreened_plasma_energy_of_free_electrons_eV": 4.21, "least_unscreened_plasma_energy_over_polarisations_eV": 2.21, "polarisation_of_plasmon_and_onset": "across c", "lowest_plasmon_eV": 20.08, "interband_onset_eV": null, "reflectance_percent": {"450 nm": 47, "550 nm": 49, "633 nm": 52, "650 nm": 53}, "permittivity_at_633_nm": {"ε1": 1.3, "ε2": 19}, "interband_ε2": {"0.5 eV": 21, "0.75 eV": 20, "1 eV": 18, "1.25 eV": 11, "1.5 eV": 16, "2 eV": 18, "3 eV": 11, "5 eV": 6.2}, "colour_CIELAB": {"L*": 76, "a*": -1, "b*": 3, "C*": 3}, "sunlight_absorbed_by_an_opaque_piece_percent": 47, "daylight_through_a_10_nm_film_percent": 26, "width_of_hyperbolic_range_eV": 0.1, "absorption_of_a_small_sphere_in_water_um2_per_um3": {"400 to 700 nm": 17, "700 to 1350 nm": 5.9}, "mean_interband_ε2_from_800_to_2500_nm": 16}, "ground_state": {"method": "r²SCAN", "program": "dft", "energy_above_hull_meV_per_atom": 99, "magnetic_order": "none"}, "notes_on_the_results": {"notes": ["The free electrons' plasma energy is 4.21 eV (4.9 across c and 2.2 along c). The plasmon is given for light polarised across c, where the crystal conducts best. That polarisation's ε₁ first rises through zero at 1.36 eV, but with an ε₂ of 13 that is too damped to count as a plasmon. The lowest zero that is sharp, or has little loss, is the plasmon at 20.08 eV.", "Up to 8 eV, the mean ε₂ of the transitions between bands has local peaks of 21 at 0.5 eV and 22 at 1.7 eV. For light polarised across c, the ε₂ of the transitions between bands is already over 1 at 0.3 eV, the lowest energy that is looked at, so no onset is given. A clear window, in which it stays under 1 just above the plasmon, is looked for only where the plasmon lies under 5 eV.", "At 633 nm, by axis, ε is −0.29 + 17i across c and 4.6 + 24i along c.", "The absorption of a small sphere of it in water has no strong, clear peak between 0.5 and 5 eV, but rises to 74 μm² per μm³ by 5 eV. The sphere's plasmon needs ε₁ near −3.5 and a small ε₂.", "From 0.56 eV to 0.66 eV the crystal is hyperbolic: ε₁ is negative for one polarisation and positive for another, and in both larger in size than ε₂. The loss matters least at 0.61 eV, where ε is −41 + 35i across c and 13 + 11i along c. Its lower end is set by the positive ε₁, and just beyond it ε is 10 + 11i along c. Its upper end is set by the negative ε₁, and just beyond it ε is −32 + 32i across c."]}, "run_times": {"this_property": ["r²SCAN single point with independent-particle optics (8 atoms, 392 k-points, 196-point k-mesh for the optics, 145 bands, k·p interpolation between the k-points): 2.5 min on 4 vCPUs (Intel Xeon)."]}}